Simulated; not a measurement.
{"formula": "CoIrGaAl", "space_group": "F-43m", "property": "optical response and colour of a metal", "method": {"name": "r²SCAN", "program": "dft", "known_error": "In our tests on 21 metals, its reflectance near 633 nm missed the measured one by 4 percentage points in the median, but by 19 to 28 in copper, TiN and AuAl₂, and in an earlier test by 38 in VN."}, "notes": ["The spectrum is that of independent particles, without local fields or spin–orbit coupling. The free electrons' damping isn't calculated, but taken as 0.1 eV. The transitions between bands are smeared by 0.1 eV, and their lifetimes, which would smooth peaks and dips, are left out.", "A reflectance is a flat surface's at normal incidence, and the colour is that of its mirror reflection in daylight. They and ε are means over polarisations. The film is free-standing and has that mean ε, and the sunlight is AM1.5G. The sphere is far smaller than the wavelength, and a value for a range is a mean over photon energy.", "These are the figures of the magnetic order that is given, and can change much with that order. The plasma energy and colour can be far off if the moments are false. Its magnetic order, with its orbitals, has less symmetry than the structure, and so adds to any difference between polarisations. Domains, or warmth, would average that part out.", "The lowest plasmon is taken as the first energy at which ε₁ rises through zero with an ε₂ under 2, or under 5 if that zero is sharp. The strongest peak of energy loss can lie far higher. Over 8 eV ε₁ often grazes zero, so the plasmon can be many eV wide, and another zero could have counted. Its energy hasn't been tested against measurement.", "The remaining notes are on the crystal's structure and ground state.", "r²SCAN puts the magnetic metals Cr, Fe and Co too low in energy beside many of their compounds, so one that has been made can seem unstable, most of all where that element is among its competing phases.", "r²SCAN can give a metal moments that are too large, or that the real one lacks, and can choose the wrong order."], "structure": {"cell": {"a": 5.897}, "sites": [["Co", "4a", 0, 0, 0], ["Ir", "4b", 0.5, 0.5, 0.5], ["Ga", "4c", 0.25, 0.25, 0.25], ["Al", "4d", 0.75, 0.75, 0.75]], "relaxed_in": "r²SCAN", "starting_structure": "a calculated one from the Alexandria database"}, "values": {"unscreened_plasma_energy_of_free_electrons_eV": 4.6, "lowest_plasmon_eV": 20.48, "interband_onset_eV": null, "reflectance_percent": {"450 nm": 45, "550 nm": 51, "633 nm": 58, "650 nm": 58}, "permittivity_at_633_nm": {"ε1": -3.6, "ε2": 21}, "interband_ε2": {"0.5 eV": 33, "0.75 eV": 21, "1 eV": 20, "1.25 eV": 19, "1.5 eV": 23, "2 eV": 19, "3 eV": 11, "5 eV": 6.6}, "plasmonic_quality_−ε1/ε2_at_633_nm": 0.17, "colour_CIELAB": {"L*": 77, "a*": 2, "b*": 6, "C*": 6}, "sunlight_absorbed_by_an_opaque_piece_percent": 45, "daylight_through_a_10_nm_film_percent": 27, "width_of_hyperbolic_range_eV": null, "absorption_of_a_small_sphere_in_water_um2_per_um3": {"400 to 700 nm": 17, "700 to 1350 nm": 5.8}, "mean_interband_ε2_from_800_to_2500_nm": 22}, "ground_state": {"method": "r²SCAN", "program": "dft", "energy_above_hull_meV_per_atom": 37, "magnetic_order": "antiferromagnetic"}, "notes_on_the_results": {"notes": ["The free electrons' plasma energy is 4.60 eV (4.7 at 4° from a, 4.7 at 4° from b and 4.3 along c). The mean ε₁ first rises through zero at 1.13 eV, but with an ε₂ of 21 that is too damped to count as a plasmon. The lowest zero that is sharp, or has little loss, is the plasmon at 20.48 eV.", "Up to 8 eV, the mean ε₂ of the transitions between bands has local peaks of 25 at 1.7 eV and 9.1 at 6.5 eV. It is already over 1 at 0.3 eV, the lowest energy that is looked at, so no onset is given. A clear window, in which it stays under 1 just above the plasmon, is looked for only where the plasmon lies under 5 eV.", "At 633 nm, depending on the polarisation, the reflectance runs from 56 to 60%, a contrast of 4 points.", "The absorption of a small sphere of it in water has no strong, clear peak between 0.5 and 5 eV, but rises to 43 μm² per μm³ by 5 eV. The sphere's plasmon needs ε₁ near −3.5 and a small ε₂.", "From 2.57 eV to 3.34 eV, ε₁ is negative for one polarisation and positive for another, and that is the widest of several such stretches. But to count as hyperbolic it has to be larger in size than ε₂ in both, and no such range is 0.05 eV wide. Within that stretch it comes nearest at 2.80 eV, where ε is −2.2 + 13i along c and 1.3 + 12i along b.", "The order of its spins splits polarisations that the structure makes alike, so its contrast between polarisations and any hyperbolic range may owe something to that order, and aren't given as values."]}, "run_times": {"this_property": ["r²SCAN single point with independent-particle optics (8 atoms, 2,048 k-points, 105 bands, k·p interpolation between the k-points, spin-polarised): 2.6 min on 16 vCPUs (Intel Xeon)."]}}